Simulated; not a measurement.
{"formula": "Cd4Te3Se", "space_group": "Pmm2", "property": "point defect", "of": {"defect": "Te on Se's site"}, "method": {"name": "HSE06 supercell at one k-point, with the atoms held where r²SCAN+rVV10 left them after a search in PBEsol, and corrected for its size", "program": "VASP 6.6.1, with our DFT code for the band gap and the permittivities, and pydefect 0.10.1 for the correction", "known_error": "This sort of defect wasn't checked systematically, but donors' levels deeper than 0.1 eV were 0.3 eV from measured ones on average, and anion vacancies' 0.5 eV."}, "notes": ["Charges from +2 to −2 were calculated, in a supercell of 48 atoms whose images lie 11.1 Å apart. There, at one mean-value k-point, away from Γ, VASP relaxed 17 defect structures with PBEsol, and then, with r²SCAN+rVV10, the best at each charge that the defect held. A relaxation stops, often at its first step in the second functional, once it is predicted to gain under 4 meV more in the first or 8 meV in the second, and that gain is counted. One that runs out of steps may have up to 50 meV left. The size correction (after Kumagai and Oba) uses a static permittivity of 10.4 to 10.5 by axis.", "An electron that might trap itself beside it wasn't sought. Only the nearest neighbours are listed, so longer bonds may be left out.", "The remaining notes are on the crystal's structure and ground state.", "Without spin–orbit coupling, a narrow gap in r²SCAN+rVV10 of a compound of Sb, Te, Hg or Tl can be too wide as well as too narrow.", "With spin–orbit coupling a gap in r²SCAN+rVV10 is usually too narrow, so it needn't be nearer the real one than the gap without."], "structure": {"cell": {"a": 4.538, "b": 9.084, "c": 6.394}, "sites": [["Cd", "1a", 0, 0, 0], ["Cd", "1b", 0, 0.5, 0.0353], ["Cd", "2h", 0.5, 0.2618, 0.5], ["Te", "1c", 0.5, 0, 0.2603], ["Te", "2g", 0, 0.2581, 0.7595], ["Se", "1d", 0.5, 0.5, 0.2581]], "relaxed_in": "r²SCAN+rVV10", "starting_structure": "a calculated one from the Materials Project"}, "values": {"host_band_gap_eV": 1.39, "stable_charges": [0], "transition_levels": []}, "ground_state": {"method": "r²SCAN+rVV10", "program": "our DFT code", "energy_above_hull_meV_per_atom": 8, "magnetic_order": "none"}, "notes_on_the_results": {"notes": ["VASP then ran HSE06 on one of the defect's structures and on the perfect cell, with the atoms held. Those are the states that were stable in r²SCAN or might become so, and the hybrid hasn't tested any other charge. The valence-band top is the perfect cell's highest level, moved by r²SCAN's step from its k-point to the true top, and the gap of 1.4 eV is HSE06's by our DFT code. These values leave out spin–orbit coupling, which narrows the ground state's gap by 0.21 eV.", "The defect is neutral at every Fermi level, with no level found in the gap. No positive state was found to be stable in the gap. No negative state was found to be stable in the gap.", "Counting from the valence-band top, the study from r²SCAN+rVV10's energies, in the same gap, has no level in the gap.", "At a charge of 0, it has 4 Cd at 2.81 Å, where Se had 4 Cd at 2.67 Å."]}, "run_times": {"this_property": ["Our DFT code, r²SCAN single point, 2 runs (8 atoms): 12 s (36 k-points) and 19 s (140 k-points) on 4 vCPUs.", "Our DFT code, r²SCAN single point with band energies, 3 runs (8 atoms): from 8 s (36 k-points, bands at 4 k-points) to 22 s (36 k-points, bands at 78 k-points) on 4 vCPUs, summing to 50 s.", "Our DFT code, HSE06 single point with band energies (8 atoms, 72 k-points, bands at 1 k-point): 98 s on 16 vCPUs (AMD EPYC).", "Our DFT code, r²SCAN DFPT Γ-point phonons, permittivity and Born charges with their ground state (8 atoms, 96 k-points, 350-point k-mesh for the density and further k-points of its own for the field's response): 18 min on 4 vCPUs (Intel Xeon 6975P-C).", "pydefect, finite-size charge corrections, 15 runs: 2 to 3 s each on 4 vCPUs (AMD EPYC), summing to 36 s.", "Its runs, timed or not, include those on the perfect crystal, and the semilocal search for the defect's structures."]}}